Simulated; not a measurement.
{"formula": "YAlSe3", "space_group": "Pm", "property": "band gap under pressure", "method": {"name": "r²SCAN+rVV10, from cells of slightly less and more volume with the shape and atoms relaxed, at 0 K", "program": "dft", "known_error": "In our tests of r²SCAN on nine mostly stiff crystals without moments, the gap's dE/d ln V was on average 1.0 eV from the measured one and its dE/dP 7 meV per GPa, though a soft crystal's error per GPa can be many times that."}, "notes": ["The remaining notes are on the crystal's structure and ground state.", "The gap in r²SCAN+rVV10 is typically 20 to 30% too narrow, by our tests."], "structure": {"cell": {"a": 7.256, "b": 3.887, "c": 10.224, "beta": 105.87}, "sites": [["Y", "1a", 0, 0, 0], ["Y", "1a", 0.0009, 0, 0.3758], ["Al", "1b", 0.2121, 0.5, 0.6527], ["Al", "1b", 0.5685, 0.5, 0.0159], ["Se", "1a", 0.3619, 0, 0.5849], ["Se", "1a", 0.6326, 0, 0.1611], ["Se", "1b", 0.127, 0.5, 0.2147], ["Se", "1b", 0.2325, 0.5, 0.8936], ["Se", "1b", 0.7407, 0.5, 0.8547], ["Se", "1b", 0.8812, 0.5, 0.5307]], "relaxed_in": "r²SCAN+rVV10", "starting_structure": "a calculated one from the Alexandria database"}, "values": {"gap_slope_with_pressure_meV_per_GPa": -67.9, "gap_slope_with_log_volume_eV": 2.11, "least_direct_gap_slope_with_log_volume_eV": 3.04, "hydrostatic_bulk_modulus_GPa": 31.0}, "ground_state": {"method": "r²SCAN+rVV10", "program": "dft", "energy_above_hull_meV_per_atom": 25, "band_gap_eV": 2.0, "magnetic_order": "none"}, "notes_on_the_results": {"notes": ["With 2% less and more volume (steps of 0.02 in ln V), and the shape and atoms relaxed, the pressure changes by +0.64 and −0.60 GPa, which is a bulk modulus of 31.0 GPa. Each 1% of volume changes a by 0.52%, b by 0.21% and c by 0.36%, and the angles too.", "The r²SCAN+rVV10 gap changes by −43 meV when squeezed and by +41 meV when stretched, so dE/d ln V is 2.11 eV and dE/dP is −67.9 meV per GPa.", "The least direct gap changes by −63 meV when squeezed and by +59 meV when stretched, so its dE/d ln V is 3.04 eV and its dE/dP is −98.2 meV per GPa."]}, "run_times": {"this_property": ["r²SCAN+rVV10 relaxation in a fixed cell, 9 runs (10 atoms, 140 k-points): from 27 s (5 steps) to 55 s (6 steps) on 16 vCPUs (AMD EPYC), summing to 5.5 min.", "r²SCAN+rVV10 single point with band energies, 3 runs (10 atoms, 36 k-points): from 10 s (bands at 63 k-points) to 16 s (bands at 62 k-points) on 16 vCPUs, summing to 37 s.", "Together these used 99 vCPU-minutes."]}}